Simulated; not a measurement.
{"formula": "ZrMnSn", "space_group": "P6_3/mmc", "property": "electric field gradients and quadrupole couplings", "method": {"name": "r²SCAN", "program": "dft", "known_error": "In our tests on 74 crystals, none a known magnet or with a U, 83 quadrupole couplings lay typically 10% from the measured ones, but small ones can be far off, and in four salts with nearly degenerate d orbitals Fe's Mössbauer splittings were mostly 1.6 to 3 times too large."}, "notes": ["The gradients are for atoms at rest. Vzz is the tensor's principal value of largest size. A coupling is the size of eQVzz/h, for the isotope's tabulated quadrupole moment Q (Stone, IAEA, INDC(NDS)-0833, 2021).", "Spin–orbit coupling is left out, which can move the gradients at and beside Sn. In our tests it moved some heavy elements' by next to nothing, and Bi's in Bi₂Se₃ by over half.", "The gradients are those of the magnetic state, whose order, uneven filling of the orbitals or slight distortion can give a site a gradient or an asymmetry that the structure's symmetry forbids. Where it makes a site's atoms differ, the largest is given. An NQR line leaves out the hyperfine field of that order, which would split it.", "The remaining notes are on the crystal's structure and ground state.", "r²SCAN can give a metal moments that are too large, or that the real one lacks, and can choose the wrong order.", "r²SCAN's large moments on Mn made several metals' volumes over 5% too large in our tests."], "caution": "Some of these results are doubtful; see the notes after them.", "structure": {"cell": {"a": 4.698, "c": 6.145}, "sites": [["Zr", "2a", 0, 0, 0], ["Mn", "2c", "1/3", "2/3", 0.25], ["Sn", "2d", "1/3", "2/3", 0.75]], "relaxed_in": "r²SCAN", "starting_structure": "a calculated one from the Alexandria database"}, "values": {"sites": {"Zr": {"Vzz_1e21_V_per_m2": -6.38, "asymmetry": 0.0, "isotope": "91Zr", "quadrupole_coupling_size_MHz": 27.1, "highest_NQR_line_MHz": 8.14}, "Mn": {"Vzz_1e21_V_per_m2": 4.12, "asymmetry": 0.0, "Vzz_axis": "along c", "isotope": "55Mn", "quadrupole_coupling_size_MHz": 32.9, "highest_NQR_line_MHz": 9.86}, "Sn": {"Vzz_1e21_V_per_m2": 10.9, "asymmetry": 0.0}}}, "ground_state": {"method": "r²SCAN", "program": "dft", "energy_above_hull_meV_per_atom": 43, "magnetic_order": "ferromagnetic"}, "notes_on_the_results": {"notes": ["By Löwdin's projections, Mn's d orbitals hold 5.62 electrons, and dxy + dx²−y² − (dxz + dyz)/2 − dz² is +0.12, with z along the axis of Vzz. These counts move charge from anions to cations, so they compare only between sites with like neighbours, and to about 0.03 electron. A positive imbalance makes Vzz more positive, but uneven p orbitals, which aren't counted, often outweigh it.", "At Zr and Sn, a coarser mesh of k-points may change the gradient by up to a quarter, or by 0.04 × 10²¹ V/m² where it is small.", "The remaining notes are on the crystal's structure and ground state.", "The crystal lies 43 meV per atom above another structure of this formula, one from our own calculations in space group P-62m."]}, "run_times": {"this_property": ["r²SCAN single point with electric field gradients, 2 runs (6 atoms, spin-polarised): 14 s (2,156 k-points) and 57 s (4,200 k-points) on 16 vCPUs.", "r²SCAN single point (6 atoms, 968 k-points, spin-polarised): 99 s on 4 vCPUs (Intel Xeon).", "Together these used 26 vCPU-minutes."]}}